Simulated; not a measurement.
{"formula": "RhUS3", "space_group": "Pnma", "property": "Bader charges", "method": {"name": "r²SCAN, with Bader's analysis of the density", "program": "our DFT code", "known_error": "In our tests on over 100 crystals, our DFT code's and VASP's mean charges of an element differed by 0.01 e in the median, and by about 0.3 e at most, in perchlorates, where our DFT code's match a calculation with all the electrons."}, "notes": ["Sites are numbered by element in the order of the structure's list, and are given only where an element's atoms differ by 0.05 e or more.", "A Bader charge is not an oxidation state: in a salt it's usually smaller, and in an alloy it also counts how the atoms share the space.", "Our own script averages the atoms' charges, and gives any maximum of the density on a bond between two like atoms of a non-metal or metalloid to those atoms.", "Electrons between the atoms, as in an electride, count as an atom's unless the density has a maximum there.", "The values leave out spin–orbit coupling.", "The remaining notes are on the crystal's structure and ground state.", "A partly filled 5f shell has several states in r²SCAN, and a calculation can end in one that is up to 0.1 eV per atom above the lowest, with another gap and another ranking of the magnetic orders.", "The ground state's moments on uranium are the spins alone, without the orbital moments that spin–orbit coupling brings. The real moments on uranium, and their order, may be quite different, or they may vanish.", "r²SCAN puts the filled 5f levels of uranium too high and the empty ones too low, which can close a gap.", "r²SCAN can give a metal moments that are too large, or that the real one lacks, and can choose the wrong order."], "caution": "The crystal's structure or ground state is in some doubt; see the notes after the results.", "values": {"mean_charges_e": {"Rh": 0.44, "U": 2.08, "S": -0.84}, "charges_of_unlike_sites_e": {"S1": -0.78, "S2": -0.87}, "mean_basin_volumes_Å3": {"Rh": 14.7, "U": 18.3, "S": 20.1}}, "structure": {"cell": {"a": 7.132, "b": 8.635, "c": 6.064}, "sites": [["Rh", "4a", 0, 0, 0], ["U", "4c", 0.1166, 0.25, 0.4355], ["S", "4c", 0.4496, 0.25, 0.6477], ["S", "8d", 0.1813, 0.553, 0.6597]], "relaxed_in": "r²SCAN", "starting_structure": "a measured one from the Crystallography Open Database"}, "ground_state": {"method": "r²SCAN", "program": "our DFT code", "energy_above_hull_meV_per_atom": 25, "magnetic_order": "antiferromagnetic", "kind_of_order_is_decided_in_this_method": false}, "notes_on_the_results": {"notes": ["The remaining notes are on the crystal's structure and ground state.", "The magnetic order is undecided, since the lowest states are too close to rank with confidence."]}, "run_times": {"this_property": ["Our DFT code, r²SCAN single point with Bader charges (40 atoms, 128 k-points, spin-polarised): 6.0 min on 16 vCPUs (AMD EPYC)."]}}